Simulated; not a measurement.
{"series": "Trapped holes in amorphous InGaZnO₄ (cooled at 3 K/ps)", "what_changes": "the site", "about": "These values are gathered from the members' own records, and the series may have further members that aren't given here. A pair of members is compared in the methods that have both. The methods disagree on it if two put it in opposite orders, each by more than any stated margin, and it's otherwise too close to tell if one is within that margin. Signs are counted likewise. A percentage is null where the mean size is within the margin. Agreement between methods doesn't show that they're right.", "quantities": [{"quantity": "the level (+2/0) from the conduction edge, in eV", "methods_and_checks": ["Plane-wave PAW DFT in our DFT code, in periodic amorphous cells of about 72 metal atoms that a learned potential quenched and r²SCAN relaxed. r²SCAN found the structures, and the hybrids are single points there. DD-PBE0 has 1/ε∞ of exact exchange, and HISS is a double range-separated hybrid. Each site is an O that was chosen for having the largest share of its cell's highest filled level in r²SCAN. \"HSE06, relaxed\" is no single point, but has each structure converged again in HSE06. At each charge DFT relaxed starting structures about the site. Where a first round of those gave a form of the wanted sort, with an even number of electrons, a learned potential proposed more. The lowest form of that sort was taken, which needn't be the lowest in the cell. Where hops were searched, it then settled, step by step, into any lower minimum that it reaches with its charge kept, either over less than 0.2 eV or, if that minimum is no hop away, by a way no higher than its lowest hop. The film wasn't annealed about it. No atom comes or goes, and charge 0 is the perfect film. At +2 two O are bonded, as a peroxide. The first starts lay within about 3.5 Å of the chosen O, and were followed wherever they relaxed to. At +1 one hole is trapped, within 4.2 Å of the chosen O, and may lie on other atoms. A single hole counts as trapped if two atoms have at least 0.45 of its spin in r²SCAN, by Hirshfeld's moments. r²SCAN tends to spread a hole, and to distort the film too little about it. It may find none where a hybrid would, and the hybrids' single points may bind one too weakly. That, or a missed form, would make the correlation energy U too low. So a hole was also relaxed in HSE06 directly, with the metals pushed back from one O near the defect, and the spin set there. It began from r²SCAN's lowest minimum, or from the form with no hole, and r²SCAN's starts may include its result. In \"HSE06, relaxed\", levels and comparisons between sites take the lower of the two forms, unless that hole went over 4.2 Å away. Where it's over 0.1 eV the lower, those comparisons leave out the other methods' values that involve this charge, as a film's means always do. They leave out those values in every method where HSE06's hole didn't stay at the defect, and r²SCAN's lies over 0.2 eV above one that spread or went elsewhere. A formation energy has the Fermi level at the same method's conduction edge and has Kumagai and Oba's correction for a charge's images. A level (q/q′) is the Fermi level at which those charges' lowest forms tie. Unless they say otherwise, levels are counted from the same method's conduction edge in the perfect cell, with its atoms at rest, so a positive one is in the band. The valence edge is that cell's highest filled level, and a level under it means that the holes would rather be in the band. Two charges' forms may lie at different places, and what is calculated from both then includes the energy of that move. A site that has no such form, as one that traps nothing, has no value. At 30 sites of ten such defects in three compositions, r²SCAN's search was repeated with up to twice the starts and other random shakes. Of their 55 forms, 51 kept their energy within 0.05 eV. The other four differed by 0.3 to 0.5 eV (20 to 35% of r²SCAN's mean gap), two each way, so a search can miss a lower form. In cells four times as large, relaxed again in r²SCAN at the lower cutoff and with no new search, 55 formation energies moved by 0.13 eV, and 39 levels by 0.12 (root mean squares; both about 9% of that gap). Those of charged added O, of two holes and of two trapped electrons moved by up to 0.5. One lone hole spread further there. At the same structures, 16 r²SCAN levels differed in VASP by 0.04 eV, and 47 formation energies by 0.08 (root mean squares; 3 and 6% of that gap). From each method's conduction edge, 27 two-electron levels of added O, and of N, F or Cl in an O's place, lay on average 0.60 eV higher in r²SCAN than in the RPA with G₀W₀'s edge, and 0.42 higher in HSE06 (20 and 14% of G₀W₀'s gap). DD-PBE0's and HISS's differed from the RPA's by 2 and 4% of it (root mean squares). No energy or level of this defect in an amorphous film was compared with a measurement, so those and their trends with composition are unchecked. We found no sound measured energy of a peroxide of In, Ga or Zn. In crystals, the enthalpies of making Li₂O₂, SrO₂ and BaO₂ from their metals' oxides and O₂ were compared with measured ones, at 298 K and with r²SCAN's harmonic modes. HSE06's were too high by 0.29 eV for each added O (a root mean square; 49% of their size), which misses our bar of 0.2 eV, DD-PBE0's by 49%, HISS's by 41% and r²SCAN's by 27%. HSE06's changes between metals were off by 17% of the measured changes, within our bar of 50%. In crystalline β-Ga₂O₃ a spin resonance is put down to a hole that traps itself on one O, though that is disputed. r²SCAN's search found none there, which is a miss. HSE06's direct relaxation was added after that, and so doesn't count, but traps one, with its level 0.14 eV (3% of the gap) over the valence edge. HSE06's gap of amorphous InGaZnO₄ is 21% under measured ones, and DD-PBE0's and HISS's are 8 to 9% over."], "members": [{"member": "cell 1, site 99", "note": "Its defect led to a lower form of the cell.", "r²SCAN": -1.38, "HSE06": -1.54, "DD-PBE0": -1.95, "HISS": -1.98, "HSE06, relaxed": -1.55}, {"member": "cell 2, site 163", "r²SCAN": -1.55, "HSE06": -1.73, "DD-PBE0": -2.13, "HISS": -2.11, "HSE06, relaxed": -1.74}, {"member": "cell 3, site 119", "r²SCAN": -1.3, "HSE06": -1.54, "DD-PBE0": -1.96, "HISS": -2.1, "HSE06, relaxed": -1.56}, {"member": "cell 4, site 95", "r²SCAN": -1.56, "HSE06": -1.74, "DD-PBE0": -2.15, "HISS": -2.24, "HSE06, relaxed": -1.75}, {"member": "cell 5, site 136", "r²SCAN": -1.31, "HSE06": -1.45, "DD-PBE0": -1.85, "HISS": -1.83, "HSE06, relaxed": -1.48}, {"member": "cell 6, site 164", "r²SCAN": -1.41, "HSE06": -1.65, "DD-PBE0": -2.06, "HISS": -2.15, "HSE06, relaxed": -1.67}, {"member": "cell 7, site 84", "r²SCAN": -1.69, "HSE06": -1.87, "DD-PBE0": -2.28, "HISS": -2.33, "HSE06, relaxed": -1.9}, {"member": "cell 8, site 135", "r²SCAN": -1.24, "HSE06": -1.4, "DD-PBE0": -1.82, "HISS": -1.91, "HSE06, relaxed": -1.44}], "agreement": {"margin": 0.05, "all methods": {"on_each_member's_sign": {"agree": 8, "disagree": 0}, "on_each_pair's_order": {"agree": 20, "disagree": 2, "too_close_to_tell": 6}}, "HSE06 against r²SCAN": {"on_each_member's_sign": {"agree": 8, "disagree": 0}, "on_each_pair's_order": {"agree": 23, "disagree": 0, "too_close_to_tell": 5}, "mean_difference": -0.185, "mean_absolute_difference_as_percent_of_the_mean_size": 12.9, "mean_absolute_difference_in_changes_between_members_as_percent_of_their_mean_size": 22.3}, "DD-PBE0 against r²SCAN": {"on_each_member's_sign": {"agree": 8, "disagree": 0}, "on_each_pair's_order": {"agree": 23, "disagree": 0, "too_close_to_tell": 5}, "mean_difference": -0.595, "mean_absolute_difference_as_percent_of_the_mean_size": 41.6, "mean_absolute_difference_in_changes_between_members_as_percent_of_their_mean_size": 24.6}, "HISS against r²SCAN": {"on_each_member's_sign": {"agree": 8, "disagree": 0}, "on_each_pair's_order": {"agree": 20, "disagree": 2, "too_close_to_tell": 6}, "mean_difference": -0.651, "mean_absolute_difference_as_percent_of_the_mean_size": 45.5, "mean_absolute_difference_in_changes_between_members_as_percent_of_their_mean_size": 60.2}, "HSE06, relaxed against r²SCAN": {"on_each_member's_sign": {"agree": 8, "disagree": 0}, "on_each_pair's_order": {"agree": 23, "disagree": 0, "too_close_to_tell": 5}, "mean_difference": -0.206, "mean_absolute_difference_as_percent_of_the_mean_size": 14.4, "mean_absolute_difference_in_changes_between_members_as_percent_of_their_mean_size": 22.1}}}, {"quantity": "the level (+2/+1) from the conduction edge, in eV", "methods_and_checks": ["Plane-wave PAW DFT in our DFT code, in periodic amorphous cells of about 72 metal atoms that a learned potential quenched and r²SCAN relaxed. r²SCAN found the structures, and the hybrids are single points there. DD-PBE0 has 1/ε∞ of exact exchange, and HISS is a double range-separated hybrid. Each site is an O that was chosen for having the largest share of its cell's highest filled level in r²SCAN. \"HSE06, relaxed\" is no single point, but has each structure converged again in HSE06. At each charge DFT relaxed starting structures about the site. Where a first round of those gave a form of the wanted sort, with an even number of electrons, a learned potential proposed more. The lowest form of that sort was taken, which needn't be the lowest in the cell. Where hops were searched, it then settled, step by step, into any lower minimum that it reaches with its charge kept, either over less than 0.2 eV or, if that minimum is no hop away, by a way no higher than its lowest hop. The film wasn't annealed about it. No atom comes or goes, and charge 0 is the perfect film. At +2 two O are bonded, as a peroxide. The first starts lay within about 3.5 Å of the chosen O, and were followed wherever they relaxed to. At +1 one hole is trapped, within 4.2 Å of the chosen O, and may lie on other atoms. A single hole counts as trapped if two atoms have at least 0.45 of its spin in r²SCAN, by Hirshfeld's moments. r²SCAN tends to spread a hole, and to distort the film too little about it. It may find none where a hybrid would, and the hybrids' single points may bind one too weakly. That, or a missed form, would make the correlation energy U too low. So a hole was also relaxed in HSE06 directly, with the metals pushed back from one O near the defect, and the spin set there. It began from r²SCAN's lowest minimum, or from the form with no hole, and r²SCAN's starts may include its result. In \"HSE06, relaxed\", levels and comparisons between sites take the lower of the two forms, unless that hole went over 4.2 Å away. Where it's over 0.1 eV the lower, those comparisons leave out the other methods' values that involve this charge, as a film's means always do. They leave out those values in every method where HSE06's hole didn't stay at the defect, and r²SCAN's lies over 0.2 eV above one that spread or went elsewhere. A formation energy has the Fermi level at the same method's conduction edge and has Kumagai and Oba's correction for a charge's images. A level (q/q′) is the Fermi level at which those charges' lowest forms tie. Unless they say otherwise, levels are counted from the same method's conduction edge in the perfect cell, with its atoms at rest, so a positive one is in the band. The valence edge is that cell's highest filled level, and a level under it means that the holes would rather be in the band. Two charges' forms may lie at different places, and what is calculated from both then includes the energy of that move. A site that has no such form, as one that traps nothing, has no value. At 30 sites of ten such defects in three compositions, r²SCAN's search was repeated with up to twice the starts and other random shakes. Of their 55 forms, 51 kept their energy within 0.05 eV. The other four differed by 0.3 to 0.5 eV (20 to 35% of r²SCAN's mean gap), two each way, so a search can miss a lower form. In cells four times as large, relaxed again in r²SCAN at the lower cutoff and with no new search, 55 formation energies moved by 0.13 eV, and 39 levels by 0.12 (root mean squares; both about 9% of that gap). Those of charged added O, of two holes and of two trapped electrons moved by up to 0.5. One lone hole spread further there. At the same structures, 16 r²SCAN levels differed in VASP by 0.04 eV, and 47 formation energies by 0.08 (root mean squares; 3 and 6% of that gap). From each method's conduction edge, 27 two-electron levels of added O, and of N, F or Cl in an O's place, lay on average 0.60 eV higher in r²SCAN than in the RPA with G₀W₀'s edge, and 0.42 higher in HSE06 (20 and 14% of G₀W₀'s gap). DD-PBE0's and HISS's differed from the RPA's by 2 and 4% of it (root mean squares). No energy or level of this defect in an amorphous film was compared with a measurement, so those and their trends with composition are unchecked. We found no sound measured energy of a peroxide of In, Ga or Zn. In crystals, the enthalpies of making Li₂O₂, SrO₂ and BaO₂ from their metals' oxides and O₂ were compared with measured ones, at 298 K and with r²SCAN's harmonic modes. HSE06's were too high by 0.29 eV for each added O (a root mean square; 49% of their size), which misses our bar of 0.2 eV, DD-PBE0's by 49%, HISS's by 41% and r²SCAN's by 27%. HSE06's changes between metals were off by 17% of the measured changes, within our bar of 50%. In crystalline β-Ga₂O₃ a spin resonance is put down to a hole that traps itself on one O, though that is disputed. r²SCAN's search found none there, which is a miss. HSE06's direct relaxation was added after that, and so doesn't count, but traps one, with its level 0.14 eV (3% of the gap) over the valence edge. HSE06's gap of amorphous InGaZnO₄ is 21% under measured ones, and DD-PBE0's and HISS's are 8 to 9% over."], "members": [{"member": "cell 1, site 99", "note": "Its defect led to a lower form of the cell.", "r²SCAN": -1.24, "HSE06": -1.19, "DD-PBE0": -1.59, "HISS": -1.54, "HSE06, relaxed": -1.21}, {"member": "cell 2, site 163", "r²SCAN": -1.43, "HSE06": -1.46, "DD-PBE0": -1.89, "HISS": -1.99, "HSE06, relaxed": -1.47}, {"member": "cell 3, site 119", "note": "Its charges' forms lie 2.8 Å apart.", "r²SCAN": -1.11, "HSE06": -0.93, "DD-PBE0": -1.32, "HISS": -1.39, "HSE06, relaxed": -1.04}, {"member": "cell 5, site 136", "r²SCAN": -0.7, "HSE06": -0.67, "DD-PBE0": -1.06, "HISS": -0.97, "HSE06, relaxed": -0.73}, {"member": "cell 6, site 164", "r²SCAN": -1.36, "HSE06": -1.33, "DD-PBE0": -1.73, "HISS": -1.7, "HSE06, relaxed": -1.36}, {"member": "cell 7, site 84", "r²SCAN": -1.77, "HSE06": -1.72, "DD-PBE0": -2.12, "HISS": -2.13, "HSE06, relaxed": -1.76}, {"member": "cell 8, site 135", "r²SCAN": -0.97, "HSE06": -0.76, "DD-PBE0": -1.14, "HISS": -1.16, "HSE06, relaxed": -0.89}], "agreement": {"margin": 0.05, "all methods": {"on_each_member's_sign": {"agree": 7, "disagree": 0}, "on_each_pair's_order": {"agree": 21, "disagree": 0}}, "HSE06 against r²SCAN": {"on_each_member's_sign": {"agree": 7, "disagree": 0}, "on_each_pair's_order": {"agree": 21, "disagree": 0}, "mean_difference": 0.0743, "mean_absolute_difference_as_percent_of_the_mean_size": 6.8, "mean_absolute_difference_in_changes_between_members_as_percent_of_their_mean_size": 23.7}, "DD-PBE0 against r²SCAN": {"on_each_member's_sign": {"agree": 7, "disagree": 0}, "on_each_pair's_order": {"agree": 21, "disagree": 0}, "mean_difference": -0.324, "mean_absolute_difference_as_percent_of_the_mean_size": 26.5, "mean_absolute_difference_in_changes_between_members_as_percent_of_their_mean_size": 27.4}, "HISS against r²SCAN": {"on_each_member's_sign": {"agree": 7, "disagree": 0}, "on_each_pair's_order": {"agree": 21, "disagree": 0}, "mean_difference": -0.329, "mean_absolute_difference_as_percent_of_the_mean_size": 26.8, "mean_absolute_difference_in_changes_between_members_as_percent_of_their_mean_size": 30.8}, "HSE06, relaxed against r²SCAN": {"on_each_member's_sign": {"agree": 7, "disagree": 0}, "on_each_pair's_order": {"agree": 21, "disagree": 0}, "mean_difference": 0.0171, "mean_absolute_difference_as_percent_of_the_mean_size": 3.0, "mean_absolute_difference_in_changes_between_members_as_percent_of_their_mean_size": 13.5}}}, {"quantity": "the level (+1/0) from the conduction edge, in eV", "methods_and_checks": ["Plane-wave PAW DFT in our DFT code, in periodic amorphous cells of about 72 metal atoms that a learned potential quenched and r²SCAN relaxed. r²SCAN found the structures, and the hybrids are single points there. DD-PBE0 has 1/ε∞ of exact exchange, and HISS is a double range-separated hybrid. Each site is an O that was chosen for having the largest share of its cell's highest filled level in r²SCAN. \"HSE06, relaxed\" is no single point, but has each structure converged again in HSE06. At each charge DFT relaxed starting structures about the site. Where a first round of those gave a form of the wanted sort, with an even number of electrons, a learned potential proposed more. The lowest form of that sort was taken, which needn't be the lowest in the cell. Where hops were searched, it then settled, step by step, into any lower minimum that it reaches with its charge kept, either over less than 0.2 eV or, if that minimum is no hop away, by a way no higher than its lowest hop. The film wasn't annealed about it. No atom comes or goes, and charge 0 is the perfect film. At +2 two O are bonded, as a peroxide. The first starts lay within about 3.5 Å of the chosen O, and were followed wherever they relaxed to. At +1 one hole is trapped, within 4.2 Å of the chosen O, and may lie on other atoms. A single hole counts as trapped if two atoms have at least 0.45 of its spin in r²SCAN, by Hirshfeld's moments. r²SCAN tends to spread a hole, and to distort the film too little about it. It may find none where a hybrid would, and the hybrids' single points may bind one too weakly. That, or a missed form, would make the correlation energy U too low. So a hole was also relaxed in HSE06 directly, with the metals pushed back from one O near the defect, and the spin set there. It began from r²SCAN's lowest minimum, or from the form with no hole, and r²SCAN's starts may include its result. In \"HSE06, relaxed\", levels and comparisons between sites take the lower of the two forms, unless that hole went over 4.2 Å away. Where it's over 0.1 eV the lower, those comparisons leave out the other methods' values that involve this charge, as a film's means always do. They leave out those values in every method where HSE06's hole didn't stay at the defect, and r²SCAN's lies over 0.2 eV above one that spread or went elsewhere. A formation energy has the Fermi level at the same method's conduction edge and has Kumagai and Oba's correction for a charge's images. A level (q/q′) is the Fermi level at which those charges' lowest forms tie. Unless they say otherwise, levels are counted from the same method's conduction edge in the perfect cell, with its atoms at rest, so a positive one is in the band. The valence edge is that cell's highest filled level, and a level under it means that the holes would rather be in the band. Two charges' forms may lie at different places, and what is calculated from both then includes the energy of that move. A site that has no such form, as one that traps nothing, has no value. At 30 sites of ten such defects in three compositions, r²SCAN's search was repeated with up to twice the starts and other random shakes. Of their 55 forms, 51 kept their energy within 0.05 eV. The other four differed by 0.3 to 0.5 eV (20 to 35% of r²SCAN's mean gap), two each way, so a search can miss a lower form. In cells four times as large, relaxed again in r²SCAN at the lower cutoff and with no new search, 55 formation energies moved by 0.13 eV, and 39 levels by 0.12 (root mean squares; both about 9% of that gap). Those of charged added O, of two holes and of two trapped electrons moved by up to 0.5. One lone hole spread further there. At the same structures, 16 r²SCAN levels differed in VASP by 0.04 eV, and 47 formation energies by 0.08 (root mean squares; 3 and 6% of that gap). From each method's conduction edge, 27 two-electron levels of added O, and of N, F or Cl in an O's place, lay on average 0.60 eV higher in r²SCAN than in the RPA with G₀W₀'s edge, and 0.42 higher in HSE06 (20 and 14% of G₀W₀'s gap). DD-PBE0's and HISS's differed from the RPA's by 2 and 4% of it (root mean squares). No energy or level of this defect in an amorphous film was compared with a measurement, so those and their trends with composition are unchecked. We found no sound measured energy of a peroxide of In, Ga or Zn. In crystals, the enthalpies of making Li₂O₂, SrO₂ and BaO₂ from their metals' oxides and O₂ were compared with measured ones, at 298 K and with r²SCAN's harmonic modes. HSE06's were too high by 0.29 eV for each added O (a root mean square; 49% of their size), which misses our bar of 0.2 eV, DD-PBE0's by 49%, HISS's by 41% and r²SCAN's by 27%. HSE06's changes between metals were off by 17% of the measured changes, within our bar of 50%. In crystalline β-Ga₂O₃ a spin resonance is put down to a hole that traps itself on one O, though that is disputed. r²SCAN's search found none there, which is a miss. HSE06's direct relaxation was added after that, and so doesn't count, but traps one, with its level 0.14 eV (3% of the gap) over the valence edge. HSE06's gap of amorphous InGaZnO₄ is 21% under measured ones, and DD-PBE0's and HISS's are 8 to 9% over."], "members": [{"member": "cell 1, site 99", "note": "Its defect led to a lower form of the cell.", "r²SCAN": -1.53, "HSE06": -1.89, "DD-PBE0": -2.31, "HISS": -2.42, "HSE06, relaxed": -1.9}, {"member": "cell 2, site 163", "r²SCAN": -1.66, "HSE06": -1.99, "DD-PBE0": -2.37, "HISS": -2.24, "HSE06, relaxed": -2.01}, {"member": "cell 3, site 119", "r²SCAN": -1.5, "HSE06": -2.15, "DD-PBE0": -2.61, "HISS": -2.81, "HSE06, relaxed": -2.07}, {"member": "cell 5, site 136", "r²SCAN": -1.91, "HSE06": -2.22, "DD-PBE0": -2.63, "HISS": -2.69, "HSE06, relaxed": -2.23}, {"member": "cell 6, site 164", "r²SCAN": -1.47, "HSE06": -1.96, "DD-PBE0": -2.4, "HISS": -2.6, "HSE06, relaxed": -1.97}, {"member": "cell 7, site 84", "r²SCAN": -1.62, "HSE06": -2.03, "DD-PBE0": -2.45, "HISS": -2.52, "HSE06, relaxed": -2.04}, {"member": "cell 8, site 135", "r²SCAN": -1.51, "HSE06": -2.04, "DD-PBE0": -2.49, "HISS": -2.66, "HSE06, relaxed": -2.0}], "agreement": {"margin": 0.05, "all methods": {"on_each_member's_sign": {"agree": 7, "disagree": 0}, "on_each_pair's_order": {"agree": 5, "disagree": 9, "too_close_to_tell": 7}}, "HSE06 against r²SCAN": {"on_each_member's_sign": {"agree": 7, "disagree": 0}, "on_each_pair's_order": {"agree": 9, "disagree": 3, "too_close_to_tell": 9}, "mean_difference": -0.44, "mean_absolute_difference_as_percent_of_the_mean_size": 27.5, "mean_absolute_difference_in_changes_between_members_as_percent_of_their_mean_size": 88.6}, "DD-PBE0 against r²SCAN": {"on_each_member's_sign": {"agree": 7, "disagree": 0}, "on_each_pair's_order": {"agree": 7, "disagree": 4, "too_close_to_tell": 10}, "mean_difference": -0.866, "mean_absolute_difference_as_percent_of_the_mean_size": 54.1, "mean_absolute_difference_in_changes_between_members_as_percent_of_their_mean_size": 106.9}, "HISS against r²SCAN": {"on_each_member's_sign": {"agree": 7, "disagree": 0}, "on_each_pair's_order": {"agree": 5, "disagree": 9, "too_close_to_tell": 7}, "mean_difference": -0.963, "mean_absolute_difference_as_percent_of_the_mean_size": 60.2, "mean_absolute_difference_in_changes_between_members_as_percent_of_their_mean_size": 181.1}, "HSE06, relaxed against r²SCAN": {"on_each_member's_sign": {"agree": 7, "disagree": 0}, "on_each_pair's_order": {"agree": 9, "disagree": 2, "too_close_to_tell": 10}, "mean_difference": -0.431, "mean_absolute_difference_as_percent_of_the_mean_size": 27.0, "mean_absolute_difference_in_changes_between_members_as_percent_of_their_mean_size": 66.9}}}, {"quantity": "the level (+2/0) over the valence edge, in eV", "methods_and_checks": ["Plane-wave PAW DFT in our DFT code, in periodic amorphous cells of about 72 metal atoms that a learned potential quenched and r²SCAN relaxed. r²SCAN found the structures, and the hybrids are single points there. DD-PBE0 has 1/ε∞ of exact exchange, and HISS is a double range-separated hybrid. Each site is an O that was chosen for having the largest share of its cell's highest filled level in r²SCAN. \"HSE06, relaxed\" is no single point, but has each structure converged again in HSE06. At each charge DFT relaxed starting structures about the site. Where a first round of those gave a form of the wanted sort, with an even number of electrons, a learned potential proposed more. The lowest form of that sort was taken, which needn't be the lowest in the cell. Where hops were searched, it then settled, step by step, into any lower minimum that it reaches with its charge kept, either over less than 0.2 eV or, if that minimum is no hop away, by a way no higher than its lowest hop. The film wasn't annealed about it. No atom comes or goes, and charge 0 is the perfect film. At +2 two O are bonded, as a peroxide. The first starts lay within about 3.5 Å of the chosen O, and were followed wherever they relaxed to. At +1 one hole is trapped, within 4.2 Å of the chosen O, and may lie on other atoms. A single hole counts as trapped if two atoms have at least 0.45 of its spin in r²SCAN, by Hirshfeld's moments. r²SCAN tends to spread a hole, and to distort the film too little about it. It may find none where a hybrid would, and the hybrids' single points may bind one too weakly. That, or a missed form, would make the correlation energy U too low. So a hole was also relaxed in HSE06 directly, with the metals pushed back from one O near the defect, and the spin set there. It began from r²SCAN's lowest minimum, or from the form with no hole, and r²SCAN's starts may include its result. In \"HSE06, relaxed\", levels and comparisons between sites take the lower of the two forms, unless that hole went over 4.2 Å away. Where it's over 0.1 eV the lower, those comparisons leave out the other methods' values that involve this charge, as a film's means always do. They leave out those values in every method where HSE06's hole didn't stay at the defect, and r²SCAN's lies over 0.2 eV above one that spread or went elsewhere. A formation energy has the Fermi level at the same method's conduction edge and has Kumagai and Oba's correction for a charge's images. A level (q/q′) is the Fermi level at which those charges' lowest forms tie. Unless they say otherwise, levels are counted from the same method's conduction edge in the perfect cell, with its atoms at rest, so a positive one is in the band. The valence edge is that cell's highest filled level, and a level under it means that the holes would rather be in the band. Two charges' forms may lie at different places, and what is calculated from both then includes the energy of that move. A site that has no such form, as one that traps nothing, has no value. At 30 sites of ten such defects in three compositions, r²SCAN's search was repeated with up to twice the starts and other random shakes. Of their 55 forms, 51 kept their energy within 0.05 eV. The other four differed by 0.3 to 0.5 eV (20 to 35% of r²SCAN's mean gap), two each way, so a search can miss a lower form. In cells four times as large, relaxed again in r²SCAN at the lower cutoff and with no new search, 55 formation energies moved by 0.13 eV, and 39 levels by 0.12 (root mean squares; both about 9% of that gap). Those of charged added O, of two holes and of two trapped electrons moved by up to 0.5. One lone hole spread further there. At the same structures, 16 r²SCAN levels differed in VASP by 0.04 eV, and 47 formation energies by 0.08 (root mean squares; 3 and 6% of that gap). From each method's conduction edge, 27 two-electron levels of added O, and of N, F or Cl in an O's place, lay on average 0.60 eV higher in r²SCAN than in the RPA with G₀W₀'s edge, and 0.42 higher in HSE06 (20 and 14% of G₀W₀'s gap). DD-PBE0's and HISS's differed from the RPA's by 2 and 4% of it (root mean squares). No energy or level of this defect in an amorphous film was compared with a measurement, so those and their trends with composition are unchecked. We found no sound measured energy of a peroxide of In, Ga or Zn. In crystals, the enthalpies of making Li₂O₂, SrO₂ and BaO₂ from their metals' oxides and O₂ were compared with measured ones, at 298 K and with r²SCAN's harmonic modes. HSE06's were too high by 0.29 eV for each added O (a root mean square; 49% of their size), which misses our bar of 0.2 eV, DD-PBE0's by 49%, HISS's by 41% and r²SCAN's by 27%. HSE06's changes between metals were off by 17% of the measured changes, within our bar of 50%. In crystalline β-Ga₂O₃ a spin resonance is put down to a hole that traps itself on one O, though that is disputed. r²SCAN's search found none there, which is a miss. HSE06's direct relaxation was added after that, and so doesn't count, but traps one, with its level 0.14 eV (3% of the gap) over the valence edge. HSE06's gap of amorphous InGaZnO₄ is 21% under measured ones, and DD-PBE0's and HISS's are 8 to 9% over."], "members": [{"member": "cell 1, site 99", "note": "Its defect led to a lower form of the cell.", "r²SCAN": 0.06, "HSE06": 1.02, "DD-PBE0": 1.56, "HISS": 1.5, "HSE06, relaxed": 1.06}, {"member": "cell 2, site 163", "r²SCAN": 0.01, "HSE06": 1.0, "DD-PBE0": 1.55, "HISS": 1.55, "HSE06, relaxed": 1.03}, {"member": "cell 3, site 119", "r²SCAN": 0.17, "HSE06": 1.05, "DD-PBE0": 1.56, "HISS": 1.4, "HSE06, relaxed": 1.11}, {"member": "cell 4, site 95", "r²SCAN": -0.02, "HSE06": 0.92, "DD-PBE0": 1.44, "HISS": 1.35, "HSE06, relaxed": 0.94}, {"member": "cell 5, site 136", "r²SCAN": 0.04, "HSE06": 1.04, "DD-PBE0": 1.58, "HISS": 1.56, "HSE06, relaxed": 1.09}, {"member": "cell 6, site 164", "r²SCAN": 0.02, "HSE06": 0.93, "DD-PBE0": 1.45, "HISS": 1.34, "HSE06, relaxed": 0.97}, {"member": "cell 7, site 84", "r²SCAN": -0.14, "HSE06": 0.77, "DD-PBE0": 1.3, "HISS": 1.23, "HSE06, relaxed": 0.79}, {"member": "cell 8, site 135", "r²SCAN": 0.2, "HSE06": 1.15, "DD-PBE0": 1.68, "HISS": 1.59, "HSE06, relaxed": 1.15}], "agreement": {"margin": 0.05, "all methods": {"on_each_member's_sign": {"agree": 3, "disagree": 1, "too_close_to_tell": 4}, "on_each_pair's_order": {"agree": 13, "disagree": 3, "too_close_to_tell": 12}}, "HSE06 against r²SCAN": {"on_each_member's_sign": {"agree": 3, "disagree": 1, "too_close_to_tell": 4}, "on_each_pair's_order": {"agree": 16, "disagree": 0, "too_close_to_tell": 12}, "mean_difference": 0.943, "mean_absolute_difference_as_percent_of_the_mean_size": 1142.4, "mean_absolute_difference_in_changes_between_members_as_percent_of_their_mean_size": 40.0}, "DD-PBE0 against r²SCAN": {"on_each_member's_sign": {"agree": 3, "disagree": 1, "too_close_to_tell": 4}, "on_each_pair's_order": {"agree": 16, "disagree": 0, "too_close_to_tell": 12}, "mean_difference": 1.47, "mean_absolute_difference_as_percent_of_the_mean_size": 1784.8, "mean_absolute_difference_in_changes_between_members_as_percent_of_their_mean_size": 51.4}, "HISS against r²SCAN": {"on_each_member's_sign": {"agree": 3, "disagree": 1, "too_close_to_tell": 4}, "on_each_pair's_order": {"agree": 13, "disagree": 3, "too_close_to_tell": 12}, "mean_difference": 1.4, "mean_absolute_difference_as_percent_of_the_mean_size": 1693.9, "mean_absolute_difference_in_changes_between_members_as_percent_of_their_mean_size": 97.1}, "HSE06, relaxed against r²SCAN": {"on_each_member's_sign": {"agree": 3, "disagree": 1, "too_close_to_tell": 4}, "on_each_pair's_order": {"agree": 17, "disagree": 0, "too_close_to_tell": 11}, "mean_difference": 0.975, "mean_absolute_difference_as_percent_of_the_mean_size": 1181.8, "mean_absolute_difference_in_changes_between_members_as_percent_of_their_mean_size": 40.0}}}, {"quantity": "the level (+2/+1) over the valence edge, in eV", "methods_and_checks": ["Plane-wave PAW DFT in our DFT code, in periodic amorphous cells of about 72 metal atoms that a learned potential quenched and r²SCAN relaxed. r²SCAN found the structures, and the hybrids are single points there. DD-PBE0 has 1/ε∞ of exact exchange, and HISS is a double range-separated hybrid. Each site is an O that was chosen for having the largest share of its cell's highest filled level in r²SCAN. \"HSE06, relaxed\" is no single point, but has each structure converged again in HSE06. At each charge DFT relaxed starting structures about the site. Where a first round of those gave a form of the wanted sort, with an even number of electrons, a learned potential proposed more. The lowest form of that sort was taken, which needn't be the lowest in the cell. Where hops were searched, it then settled, step by step, into any lower minimum that it reaches with its charge kept, either over less than 0.2 eV or, if that minimum is no hop away, by a way no higher than its lowest hop. The film wasn't annealed about it. No atom comes or goes, and charge 0 is the perfect film. At +2 two O are bonded, as a peroxide. The first starts lay within about 3.5 Å of the chosen O, and were followed wherever they relaxed to. At +1 one hole is trapped, within 4.2 Å of the chosen O, and may lie on other atoms. A single hole counts as trapped if two atoms have at least 0.45 of its spin in r²SCAN, by Hirshfeld's moments. r²SCAN tends to spread a hole, and to distort the film too little about it. It may find none where a hybrid would, and the hybrids' single points may bind one too weakly. That, or a missed form, would make the correlation energy U too low. So a hole was also relaxed in HSE06 directly, with the metals pushed back from one O near the defect, and the spin set there. It began from r²SCAN's lowest minimum, or from the form with no hole, and r²SCAN's starts may include its result. In \"HSE06, relaxed\", levels and comparisons between sites take the lower of the two forms, unless that hole went over 4.2 Å away. Where it's over 0.1 eV the lower, those comparisons leave out the other methods' values that involve this charge, as a film's means always do. They leave out those values in every method where HSE06's hole didn't stay at the defect, and r²SCAN's lies over 0.2 eV above one that spread or went elsewhere. A formation energy has the Fermi level at the same method's conduction edge and has Kumagai and Oba's correction for a charge's images. A level (q/q′) is the Fermi level at which those charges' lowest forms tie. Unless they say otherwise, levels are counted from the same method's conduction edge in the perfect cell, with its atoms at rest, so a positive one is in the band. The valence edge is that cell's highest filled level, and a level under it means that the holes would rather be in the band. Two charges' forms may lie at different places, and what is calculated from both then includes the energy of that move. A site that has no such form, as one that traps nothing, has no value. At 30 sites of ten such defects in three compositions, r²SCAN's search was repeated with up to twice the starts and other random shakes. Of their 55 forms, 51 kept their energy within 0.05 eV. The other four differed by 0.3 to 0.5 eV (20 to 35% of r²SCAN's mean gap), two each way, so a search can miss a lower form. In cells four times as large, relaxed again in r²SCAN at the lower cutoff and with no new search, 55 formation energies moved by 0.13 eV, and 39 levels by 0.12 (root mean squares; both about 9% of that gap). Those of charged added O, of two holes and of two trapped electrons moved by up to 0.5. One lone hole spread further there. At the same structures, 16 r²SCAN levels differed in VASP by 0.04 eV, and 47 formation energies by 0.08 (root mean squares; 3 and 6% of that gap). From each method's conduction edge, 27 two-electron levels of added O, and of N, F or Cl in an O's place, lay on average 0.60 eV higher in r²SCAN than in the RPA with G₀W₀'s edge, and 0.42 higher in HSE06 (20 and 14% of G₀W₀'s gap). DD-PBE0's and HISS's differed from the RPA's by 2 and 4% of it (root mean squares). No energy or level of this defect in an amorphous film was compared with a measurement, so those and their trends with composition are unchecked. We found no sound measured energy of a peroxide of In, Ga or Zn. In crystals, the enthalpies of making Li₂O₂, SrO₂ and BaO₂ from their metals' oxides and O₂ were compared with measured ones, at 298 K and with r²SCAN's harmonic modes. HSE06's were too high by 0.29 eV for each added O (a root mean square; 49% of their size), which misses our bar of 0.2 eV, DD-PBE0's by 49%, HISS's by 41% and r²SCAN's by 27%. HSE06's changes between metals were off by 17% of the measured changes, within our bar of 50%. In crystalline β-Ga₂O₃ a spin resonance is put down to a hole that traps itself on one O, though that is disputed. r²SCAN's search found none there, which is a miss. HSE06's direct relaxation was added after that, and so doesn't count, but traps one, with its level 0.14 eV (3% of the gap) over the valence edge. HSE06's gap of amorphous InGaZnO₄ is 21% under measured ones, and DD-PBE0's and HISS's are 8 to 9% over."], "members": [{"member": "cell 1, site 99", "note": "Its defect led to a lower form of the cell.", "r²SCAN": 0.21, "HSE06": 1.37, "DD-PBE0": 1.92, "HISS": 1.94, "HSE06, relaxed": 1.4}, {"member": "cell 2, site 163", "r²SCAN": 0.13, "HSE06": 1.27, "DD-PBE0": 1.79, "HISS": 1.68, "HSE06, relaxed": 1.3}, {"member": "cell 3, site 119", "note": "Its charges' forms lie 2.8 Å apart.", "r²SCAN": 0.37, "HSE06": 1.66, "DD-PBE0": 2.2, "HISS": 2.11, "HSE06, relaxed": 1.62}, {"member": "cell 5, site 136", "r²SCAN": 0.64, "HSE06": 1.82, "DD-PBE0": 2.37, "HISS": 2.42, "HSE06, relaxed": 1.84}, {"member": "cell 6, site 164", "r²SCAN": 0.08, "HSE06": 1.24, "DD-PBE0": 1.78, "HISS": 1.8, "HSE06, relaxed": 1.28}, {"member": "cell 7, site 84", "r²SCAN": -0.22, "HSE06": 0.92, "DD-PBE0": 1.46, "HISS": 1.43, "HSE06, relaxed": 0.93}, {"member": "cell 8, site 135", "r²SCAN": 0.47, "HSE06": 1.79, "DD-PBE0": 2.35, "HISS": 2.34, "HSE06, relaxed": 1.71}], "agreement": {"margin": 0.05, "all methods": {"on_each_member's_sign": {"agree": 6, "disagree": 1}, "on_each_pair's_order": {"agree": 19, "disagree": 0, "too_close_to_tell": 2}}, "HSE06 against r²SCAN": {"on_each_member's_sign": {"agree": 6, "disagree": 1}, "on_each_pair's_order": {"agree": 19, "disagree": 0, "too_close_to_tell": 2}, "mean_difference": 1.2, "mean_absolute_difference_as_percent_of_the_mean_size": 395.8, "mean_absolute_difference_in_changes_between_members_as_percent_of_their_mean_size": 23.9}, "DD-PBE0 against r²SCAN": {"on_each_member's_sign": {"agree": 6, "disagree": 1}, "on_each_pair's_order": {"agree": 19, "disagree": 0, "too_close_to_tell": 2}, "mean_difference": 1.74, "mean_absolute_difference_as_percent_of_the_mean_size": 575.0, "mean_absolute_difference_in_changes_between_members_as_percent_of_their_mean_size": 27.5}, "HISS against r²SCAN": {"on_each_member's_sign": {"agree": 6, "disagree": 1}, "on_each_pair's_order": {"agree": 20, "disagree": 0, "too_close_to_tell": 1}, "mean_difference": 1.72, "mean_absolute_difference_as_percent_of_the_mean_size": 567.9, "mean_absolute_difference_in_changes_between_members_as_percent_of_their_mean_size": 34.4}, "HSE06, relaxed against r²SCAN": {"on_each_member's_sign": {"agree": 6, "disagree": 1}, "on_each_pair's_order": {"agree": 20, "disagree": 0, "too_close_to_tell": 1}, "mean_difference": 1.2, "mean_absolute_difference_as_percent_of_the_mean_size": 396.2, "mean_absolute_difference_in_changes_between_members_as_percent_of_their_mean_size": 12.5}}}, {"quantity": "the level (+1/0) over the valence edge, in eV", "methods_and_checks": ["Plane-wave PAW DFT in our DFT code, in periodic amorphous cells of about 72 metal atoms that a learned potential quenched and r²SCAN relaxed. r²SCAN found the structures, and the hybrids are single points there. DD-PBE0 has 1/ε∞ of exact exchange, and HISS is a double range-separated hybrid. Each site is an O that was chosen for having the largest share of its cell's highest filled level in r²SCAN. \"HSE06, relaxed\" is no single point, but has each structure converged again in HSE06. At each charge DFT relaxed starting structures about the site. Where a first round of those gave a form of the wanted sort, with an even number of electrons, a learned potential proposed more. The lowest form of that sort was taken, which needn't be the lowest in the cell. Where hops were searched, it then settled, step by step, into any lower minimum that it reaches with its charge kept, either over less than 0.2 eV or, if that minimum is no hop away, by a way no higher than its lowest hop. The film wasn't annealed about it. No atom comes or goes, and charge 0 is the perfect film. At +2 two O are bonded, as a peroxide. The first starts lay within about 3.5 Å of the chosen O, and were followed wherever they relaxed to. At +1 one hole is trapped, within 4.2 Å of the chosen O, and may lie on other atoms. A single hole counts as trapped if two atoms have at least 0.45 of its spin in r²SCAN, by Hirshfeld's moments. r²SCAN tends to spread a hole, and to distort the film too little about it. It may find none where a hybrid would, and the hybrids' single points may bind one too weakly. That, or a missed form, would make the correlation energy U too low. So a hole was also relaxed in HSE06 directly, with the metals pushed back from one O near the defect, and the spin set there. It began from r²SCAN's lowest minimum, or from the form with no hole, and r²SCAN's starts may include its result. In \"HSE06, relaxed\", levels and comparisons between sites take the lower of the two forms, unless that hole went over 4.2 Å away. Where it's over 0.1 eV the lower, those comparisons leave out the other methods' values that involve this charge, as a film's means always do. They leave out those values in every method where HSE06's hole didn't stay at the defect, and r²SCAN's lies over 0.2 eV above one that spread or went elsewhere. A formation energy has the Fermi level at the same method's conduction edge and has Kumagai and Oba's correction for a charge's images. A level (q/q′) is the Fermi level at which those charges' lowest forms tie. Unless they say otherwise, levels are counted from the same method's conduction edge in the perfect cell, with its atoms at rest, so a positive one is in the band. The valence edge is that cell's highest filled level, and a level under it means that the holes would rather be in the band. Two charges' forms may lie at different places, and what is calculated from both then includes the energy of that move. A site that has no such form, as one that traps nothing, has no value. At 30 sites of ten such defects in three compositions, r²SCAN's search was repeated with up to twice the starts and other random shakes. Of their 55 forms, 51 kept their energy within 0.05 eV. The other four differed by 0.3 to 0.5 eV (20 to 35% of r²SCAN's mean gap), two each way, so a search can miss a lower form. In cells four times as large, relaxed again in r²SCAN at the lower cutoff and with no new search, 55 formation energies moved by 0.13 eV, and 39 levels by 0.12 (root mean squares; both about 9% of that gap). Those of charged added O, of two holes and of two trapped electrons moved by up to 0.5. One lone hole spread further there. At the same structures, 16 r²SCAN levels differed in VASP by 0.04 eV, and 47 formation energies by 0.08 (root mean squares; 3 and 6% of that gap). From each method's conduction edge, 27 two-electron levels of added O, and of N, F or Cl in an O's place, lay on average 0.60 eV higher in r²SCAN than in the RPA with G₀W₀'s edge, and 0.42 higher in HSE06 (20 and 14% of G₀W₀'s gap). DD-PBE0's and HISS's differed from the RPA's by 2 and 4% of it (root mean squares). No energy or level of this defect in an amorphous film was compared with a measurement, so those and their trends with composition are unchecked. We found no sound measured energy of a peroxide of In, Ga or Zn. In crystals, the enthalpies of making Li₂O₂, SrO₂ and BaO₂ from their metals' oxides and O₂ were compared with measured ones, at 298 K and with r²SCAN's harmonic modes. HSE06's were too high by 0.29 eV for each added O (a root mean square; 49% of their size), which misses our bar of 0.2 eV, DD-PBE0's by 49%, HISS's by 41% and r²SCAN's by 27%. HSE06's changes between metals were off by 17% of the measured changes, within our bar of 50%. In crystalline β-Ga₂O₃ a spin resonance is put down to a hole that traps itself on one O, though that is disputed. r²SCAN's search found none there, which is a miss. HSE06's direct relaxation was added after that, and so doesn't count, but traps one, with its level 0.14 eV (3% of the gap) over the valence edge. HSE06's gap of amorphous InGaZnO₄ is 21% under measured ones, and DD-PBE0's and HISS's are 8 to 9% over."], "members": [{"member": "cell 1, site 99", "note": "Its defect led to a lower form of the cell.", "r²SCAN": -0.08, "HSE06": 0.67, "DD-PBE0": 1.2, "HISS": 1.06, "HSE06, relaxed": 0.71}, {"member": "cell 2, site 163", "r²SCAN": -0.1, "HSE06": 0.74, "DD-PBE0": 1.31, "HISS": 1.42, "HSE06, relaxed": 0.77}, {"member": "cell 3, site 119", "r²SCAN": -0.02, "HSE06": 0.44, "DD-PBE0": 0.92, "HISS": 0.69, "HSE06, relaxed": 0.6}, {"member": "cell 5, site 136", "r²SCAN": -0.56, "HSE06": 0.26, "DD-PBE0": 0.8, "HISS": 0.7, "HSE06, relaxed": 0.34}, {"member": "cell 6, site 164", "r²SCAN": -0.03, "HSE06": 0.61, "DD-PBE0": 1.12, "HISS": 0.89, "HSE06, relaxed": 0.66}, {"member": "cell 7, site 84", "r²SCAN": -0.07, "HSE06": 0.61, "DD-PBE0": 1.13, "HISS": 1.04, "HSE06, relaxed": 0.65}, {"member": "cell 8, site 135", "r²SCAN": -0.07, "HSE06": 0.51, "DD-PBE0": 1.01, "HISS": 0.83, "HSE06, relaxed": 0.6}], "agreement": {"margin": 0.05, "all methods": {"on_each_member's_sign": {"agree": 0, "disagree": 5, "too_close_to_tell": 2}, "on_each_pair's_order": {"agree": 5, "disagree": 3, "too_close_to_tell": 13}}, "HSE06 against r²SCAN": {"on_each_member's_sign": {"agree": 0, "disagree": 5, "too_close_to_tell": 2}, "on_each_pair's_order": {"agree": 6, "disagree": 3, "too_close_to_tell": 12}, "mean_difference": 0.681, "mean_absolute_difference_as_percent_of_the_mean_size": 512.9, "mean_absolute_difference_in_changes_between_members_as_percent_of_their_mean_size": 97.7}, "DD-PBE0 against r²SCAN": {"on_each_member's_sign": {"agree": 0, "disagree": 5, "too_close_to_tell": 2}, "on_each_pair's_order": {"agree": 6, "disagree": 3, "too_close_to_tell": 12}, "mean_difference": 1.2, "mean_absolute_difference_as_percent_of_the_mean_size": 905.4, "mean_absolute_difference_in_changes_between_members_as_percent_of_their_mean_size": 118.6}, "HISS against r²SCAN": {"on_each_member's_sign": {"agree": 0, "disagree": 5, "too_close_to_tell": 2}, "on_each_pair's_order": {"agree": 5, "disagree": 3, "too_close_to_tell": 13}, "mean_difference": 1.08, "mean_absolute_difference_as_percent_of_the_mean_size": 812.9, "mean_absolute_difference_in_changes_between_members_as_percent_of_their_mean_size": 190.4}, "HSE06, relaxed against r²SCAN": {"on_each_member's_sign": {"agree": 0, "disagree": 5, "too_close_to_tell": 2}, "on_each_pair's_order": {"agree": 6, "disagree": 3, "too_close_to_tell": 12}, "mean_difference": 0.751, "mean_absolute_difference_as_percent_of_the_mean_size": 565.6, "mean_absolute_difference_in_changes_between_members_as_percent_of_their_mean_size": 75.7}}}, {"quantity": "the correlation energy U, which is the second electron's level less the first's, in eV", "methods_and_checks": ["Plane-wave PAW DFT in our DFT code, in periodic amorphous cells of about 72 metal atoms that a learned potential quenched and r²SCAN relaxed. r²SCAN found the structures, and the hybrids are single points there. DD-PBE0 has 1/ε∞ of exact exchange, and HISS is a double range-separated hybrid. Each site is an O that was chosen for having the largest share of its cell's highest filled level in r²SCAN. \"HSE06, relaxed\" is no single point, but has each structure converged again in HSE06. At each charge DFT relaxed starting structures about the site. Where a first round of those gave a form of the wanted sort, with an even number of electrons, a learned potential proposed more. The lowest form of that sort was taken, which needn't be the lowest in the cell. Where hops were searched, it then settled, step by step, into any lower minimum that it reaches with its charge kept, either over less than 0.2 eV or, if that minimum is no hop away, by a way no higher than its lowest hop. The film wasn't annealed about it. No atom comes or goes, and charge 0 is the perfect film. At +2 two O are bonded, as a peroxide. The first starts lay within about 3.5 Å of the chosen O, and were followed wherever they relaxed to. At +1 one hole is trapped, within 4.2 Å of the chosen O, and may lie on other atoms. A single hole counts as trapped if two atoms have at least 0.45 of its spin in r²SCAN, by Hirshfeld's moments. r²SCAN tends to spread a hole, and to distort the film too little about it. It may find none where a hybrid would, and the hybrids' single points may bind one too weakly. That, or a missed form, would make the correlation energy U too low. So a hole was also relaxed in HSE06 directly, with the metals pushed back from one O near the defect, and the spin set there. It began from r²SCAN's lowest minimum, or from the form with no hole, and r²SCAN's starts may include its result. In \"HSE06, relaxed\", levels and comparisons between sites take the lower of the two forms, unless that hole went over 4.2 Å away. Where it's over 0.1 eV the lower, those comparisons leave out the other methods' values that involve this charge, as a film's means always do. They leave out those values in every method where HSE06's hole didn't stay at the defect, and r²SCAN's lies over 0.2 eV above one that spread or went elsewhere. A formation energy has the Fermi level at the same method's conduction edge and has Kumagai and Oba's correction for a charge's images. A level (q/q′) is the Fermi level at which those charges' lowest forms tie. Unless they say otherwise, levels are counted from the same method's conduction edge in the perfect cell, with its atoms at rest, so a positive one is in the band. The valence edge is that cell's highest filled level, and a level under it means that the holes would rather be in the band. Two charges' forms may lie at different places, and what is calculated from both then includes the energy of that move. A site that has no such form, as one that traps nothing, has no value. At 30 sites of ten such defects in three compositions, r²SCAN's search was repeated with up to twice the starts and other random shakes. Of their 55 forms, 51 kept their energy within 0.05 eV. The other four differed by 0.3 to 0.5 eV (20 to 35% of r²SCAN's mean gap), two each way, so a search can miss a lower form. In cells four times as large, relaxed again in r²SCAN at the lower cutoff and with no new search, 55 formation energies moved by 0.13 eV, and 39 levels by 0.12 (root mean squares; both about 9% of that gap). Those of charged added O, of two holes and of two trapped electrons moved by up to 0.5. One lone hole spread further there. At the same structures, 16 r²SCAN levels differed in VASP by 0.04 eV, and 47 formation energies by 0.08 (root mean squares; 3 and 6% of that gap). From each method's conduction edge, 27 two-electron levels of added O, and of N, F or Cl in an O's place, lay on average 0.60 eV higher in r²SCAN than in the RPA with G₀W₀'s edge, and 0.42 higher in HSE06 (20 and 14% of G₀W₀'s gap). DD-PBE0's and HISS's differed from the RPA's by 2 and 4% of it (root mean squares). No energy or level of this defect in an amorphous film was compared with a measurement, so those and their trends with composition are unchecked. We found no sound measured energy of a peroxide of In, Ga or Zn. In crystals, the enthalpies of making Li₂O₂, SrO₂ and BaO₂ from their metals' oxides and O₂ were compared with measured ones, at 298 K and with r²SCAN's harmonic modes. HSE06's were too high by 0.29 eV for each added O (a root mean square; 49% of their size), which misses our bar of 0.2 eV, DD-PBE0's by 49%, HISS's by 41% and r²SCAN's by 27%. HSE06's changes between metals were off by 17% of the measured changes, within our bar of 50%. In crystalline β-Ga₂O₃ a spin resonance is put down to a hole that traps itself on one O, though that is disputed. r²SCAN's search found none there, which is a miss. HSE06's direct relaxation was added after that, and so doesn't count, but traps one, with its level 0.14 eV (3% of the gap) over the valence edge. HSE06's gap of amorphous InGaZnO₄ is 21% under measured ones, and DD-PBE0's and HISS's are 8 to 9% over."], "members": [{"member": "cell 1, site 99", "note": "Its defect led to a lower form of the cell.", "r²SCAN": -0.29, "HSE06": -0.7, "DD-PBE0": -0.72, "HISS": -0.87, "HSE06, relaxed": -0.69}, {"member": "cell 2, site 163", "r²SCAN": -0.23, "HSE06": -0.54, "DD-PBE0": -0.48, "HISS": -0.26, "HSE06, relaxed": -0.53}, {"member": "cell 3, site 119", "note": "Its charges' forms lie 2.8 Å apart.", "r²SCAN": -0.39, "HSE06": -1.22, "DD-PBE0": -1.29, "HISS": -1.42, "HSE06, relaxed": -1.02}, {"member": "cell 5, site 136", "r²SCAN": -1.2, "HSE06": -1.55, "DD-PBE0": -1.57, "HISS": -1.72, "HSE06, relaxed": -1.5}, {"member": "cell 6, site 164", "r²SCAN": -0.12, "HSE06": -0.62, "DD-PBE0": -0.67, "HISS": -0.9, "HSE06, relaxed": -0.61}, {"member": "cell 7, site 84", "r²SCAN": 0.16, "HSE06": -0.31, "DD-PBE0": -0.32, "HISS": -0.39, "HSE06, relaxed": -0.28}, {"member": "cell 8, site 135", "r²SCAN": -0.54, "HSE06": -1.28, "DD-PBE0": -1.35, "HISS": -1.51, "HSE06, relaxed": -1.11}], "agreement": {"margin": 0.05, "all methods": {"on_each_member's_sign": {"agree": 6, "disagree": 1}, "on_each_pair's_order": {"agree": 18, "disagree": 2, "too_close_to_tell": 1}}, "HSE06 against r²SCAN": {"on_each_member's_sign": {"agree": 6, "disagree": 1}, "on_each_pair's_order": {"agree": 20, "disagree": 1}, "mean_difference": -0.516, "mean_absolute_difference_as_percent_of_the_mean_size": 123.2, "mean_absolute_difference_in_changes_between_members_as_percent_of_their_mean_size": 47.8}, "DD-PBE0 against r²SCAN": {"on_each_member's_sign": {"agree": 6, "disagree": 1}, "on_each_pair's_order": {"agree": 19, "disagree": 1, "too_close_to_tell": 1}, "mean_difference": -0.541, "mean_absolute_difference_as_percent_of_the_mean_size": 129.4, "mean_absolute_difference_in_changes_between_members_as_percent_of_their_mean_size": 58.1}, "HISS against r²SCAN": {"on_each_member's_sign": {"agree": 6, "disagree": 1}, "on_each_pair's_order": {"agree": 18, "disagree": 2, "too_close_to_tell": 1}, "mean_difference": -0.637, "mean_absolute_difference_as_percent_of_the_mean_size": 152.2, "mean_absolute_difference_in_changes_between_members_as_percent_of_their_mean_size": 81.3}, "HSE06, relaxed against r²SCAN": {"on_each_member's_sign": {"agree": 6, "disagree": 1}, "on_each_pair's_order": {"agree": 20, "disagree": 1}, "mean_difference": -0.447, "mean_absolute_difference_as_percent_of_the_mean_size": 106.8, "mean_absolute_difference_in_changes_between_members_as_percent_of_their_mean_size": 31.9}}}, {"quantity": "the formation energy at charge +2, in eV", "methods_and_checks": ["Plane-wave PAW DFT in our DFT code, in periodic amorphous cells of about 72 metal atoms that a learned potential quenched and r²SCAN relaxed. r²SCAN found the structures, and the hybrids are single points there. DD-PBE0 has 1/ε∞ of exact exchange, and HISS is a double range-separated hybrid. Each site is an O that was chosen for having the largest share of its cell's highest filled level in r²SCAN. \"HSE06, relaxed\" is no single point, but has each structure converged again in HSE06. At each charge DFT relaxed starting structures about the site. Where a first round of those gave a form of the wanted sort, with an even number of electrons, a learned potential proposed more. The lowest form of that sort was taken, which needn't be the lowest in the cell. Where hops were searched, it then settled, step by step, into any lower minimum that it reaches with its charge kept, either over less than 0.2 eV or, if that minimum is no hop away, by a way no higher than its lowest hop. The film wasn't annealed about it. No atom comes or goes, and charge 0 is the perfect film. At +2 two O are bonded, as a peroxide. The first starts lay within about 3.5 Å of the chosen O, and were followed wherever they relaxed to. At +1 one hole is trapped, within 4.2 Å of the chosen O, and may lie on other atoms. A single hole counts as trapped if two atoms have at least 0.45 of its spin in r²SCAN, by Hirshfeld's moments. r²SCAN tends to spread a hole, and to distort the film too little about it. It may find none where a hybrid would, and the hybrids' single points may bind one too weakly. That, or a missed form, would make the correlation energy U too low. So a hole was also relaxed in HSE06 directly, with the metals pushed back from one O near the defect, and the spin set there. It began from r²SCAN's lowest minimum, or from the form with no hole, and r²SCAN's starts may include its result. In \"HSE06, relaxed\", levels and comparisons between sites take the lower of the two forms, unless that hole went over 4.2 Å away. Where it's over 0.1 eV the lower, those comparisons leave out the other methods' values that involve this charge, as a film's means always do. They leave out those values in every method where HSE06's hole didn't stay at the defect, and r²SCAN's lies over 0.2 eV above one that spread or went elsewhere. A formation energy has the Fermi level at the same method's conduction edge and has Kumagai and Oba's correction for a charge's images. A level (q/q′) is the Fermi level at which those charges' lowest forms tie. Unless they say otherwise, levels are counted from the same method's conduction edge in the perfect cell, with its atoms at rest, so a positive one is in the band. The valence edge is that cell's highest filled level, and a level under it means that the holes would rather be in the band. Two charges' forms may lie at different places, and what is calculated from both then includes the energy of that move. A site that has no such form, as one that traps nothing, has no value. At 30 sites of ten such defects in three compositions, r²SCAN's search was repeated with up to twice the starts and other random shakes. Of their 55 forms, 51 kept their energy within 0.05 eV. The other four differed by 0.3 to 0.5 eV (20 to 35% of r²SCAN's mean gap), two each way, so a search can miss a lower form. In cells four times as large, relaxed again in r²SCAN at the lower cutoff and with no new search, 55 formation energies moved by 0.13 eV, and 39 levels by 0.12 (root mean squares; both about 9% of that gap). Those of charged added O, of two holes and of two trapped electrons moved by up to 0.5. One lone hole spread further there. At the same structures, 16 r²SCAN levels differed in VASP by 0.04 eV, and 47 formation energies by 0.08 (root mean squares; 3 and 6% of that gap). From each method's conduction edge, 27 two-electron levels of added O, and of N, F or Cl in an O's place, lay on average 0.60 eV higher in r²SCAN than in the RPA with G₀W₀'s edge, and 0.42 higher in HSE06 (20 and 14% of G₀W₀'s gap). DD-PBE0's and HISS's differed from the RPA's by 2 and 4% of it (root mean squares). No energy or level of this defect in an amorphous film was compared with a measurement, so those and their trends with composition are unchecked. We found no sound measured energy of a peroxide of In, Ga or Zn. In crystals, the enthalpies of making Li₂O₂, SrO₂ and BaO₂ from their metals' oxides and O₂ were compared with measured ones, at 298 K and with r²SCAN's harmonic modes. HSE06's were too high by 0.29 eV for each added O (a root mean square; 49% of their size), which misses our bar of 0.2 eV, DD-PBE0's by 49%, HISS's by 41% and r²SCAN's by 27%. HSE06's changes between metals were off by 17% of the measured changes, within our bar of 50%. In crystalline β-Ga₂O₃ a spin resonance is put down to a hole that traps itself on one O, though that is disputed. r²SCAN's search found none there, which is a miss. HSE06's direct relaxation was added after that, and so doesn't count, but traps one, with its level 0.14 eV (3% of the gap) over the valence edge. HSE06's gap of amorphous InGaZnO₄ is 21% under measured ones, and DD-PBE0's and HISS's are 8 to 9% over."], "members": [{"member": "cell 1, site 99", "note": "Its defect led to a lower form of the cell.", "r²SCAN": 2.76, "HSE06": 3.08, "DD-PBE0": 3.89, "HISS": 3.96, "HSE06, relaxed": 3.11}, {"member": "cell 2, site 163", "r²SCAN": 3.09, "HSE06": 3.45, "DD-PBE0": 4.25, "HISS": 4.23, "HSE06, relaxed": 3.48}, {"member": "cell 3, site 119", "r²SCAN": 2.6, "HSE06": 3.07, "DD-PBE0": 3.93, "HISS": 4.2, "HSE06, relaxed": 3.11}, {"member": "cell 4, site 95", "r²SCAN": 3.13, "HSE06": 3.47, "DD-PBE0": 4.3, "HISS": 4.48, "HSE06, relaxed": 3.51}, {"member": "cell 5, site 136", "r²SCAN": 2.61, "HSE06": 2.89, "DD-PBE0": 3.69, "HISS": 3.66, "HSE06, relaxed": 2.96}, {"member": "cell 6, site 164", "r²SCAN": 2.83, "HSE06": 3.29, "DD-PBE0": 4.12, "HISS": 4.3, "HSE06, relaxed": 3.34}, {"member": "cell 7, site 84", "r²SCAN": 3.39, "HSE06": 3.75, "DD-PBE0": 4.57, "HISS": 4.65, "HSE06, relaxed": 3.81}, {"member": "cell 8, site 135", "r²SCAN": 2.47, "HSE06": 2.81, "DD-PBE0": 3.64, "HISS": 3.82, "HSE06, relaxed": 2.89}], "agreement": {"margin": 0.05, "all methods": {"on_each_member's_sign": {"agree": 8, "disagree": 0}, "on_each_pair's_order": {"agree": 22, "disagree": 3, "too_close_to_tell": 3}}, "HSE06 against r²SCAN": {"on_each_member's_sign": {"agree": 8, "disagree": 0}, "on_each_pair's_order": {"agree": 25, "disagree": 0, "too_close_to_tell": 3}, "mean_difference": 0.366, "mean_absolute_difference_as_percent_of_the_mean_size": 12.8, "mean_absolute_difference_in_changes_between_members_as_percent_of_their_mean_size": 19.9}, "DD-PBE0 against r²SCAN": {"on_each_member's_sign": {"agree": 8, "disagree": 0}, "on_each_pair's_order": {"agree": 24, "disagree": 0, "too_close_to_tell": 4}, "mean_difference": 1.19, "mean_absolute_difference_as_percent_of_the_mean_size": 41.6, "mean_absolute_difference_in_changes_between_members_as_percent_of_their_mean_size": 24.6}, "HISS against r²SCAN": {"on_each_member's_sign": {"agree": 8, "disagree": 0}, "on_each_pair's_order": {"agree": 22, "disagree": 3, "too_close_to_tell": 3}, "mean_difference": 1.3, "mean_absolute_difference_as_percent_of_the_mean_size": 45.5, "mean_absolute_difference_in_changes_between_members_as_percent_of_their_mean_size": 57.0}, "HSE06, relaxed against r²SCAN": {"on_each_member's_sign": {"agree": 8, "disagree": 0}, "on_each_pair's_order": {"agree": 25, "disagree": 0, "too_close_to_tell": 3}, "mean_difference": 0.416, "mean_absolute_difference_as_percent_of_the_mean_size": 14.6, "mean_absolute_difference_in_changes_between_members_as_percent_of_their_mean_size": 19.5}}}, {"quantity": "the formation energy at charge +1, in eV", "methods_and_checks": ["Plane-wave PAW DFT in our DFT code, in periodic amorphous cells of about 72 metal atoms that a learned potential quenched and r²SCAN relaxed. r²SCAN found the structures, and the hybrids are single points there. DD-PBE0 has 1/ε∞ of exact exchange, and HISS is a double range-separated hybrid. Each site is an O that was chosen for having the largest share of its cell's highest filled level in r²SCAN. \"HSE06, relaxed\" is no single point, but has each structure converged again in HSE06. At each charge DFT relaxed starting structures about the site. Where a first round of those gave a form of the wanted sort, with an even number of electrons, a learned potential proposed more. The lowest form of that sort was taken, which needn't be the lowest in the cell. Where hops were searched, it then settled, step by step, into any lower minimum that it reaches with its charge kept, either over less than 0.2 eV or, if that minimum is no hop away, by a way no higher than its lowest hop. The film wasn't annealed about it. No atom comes or goes, and charge 0 is the perfect film. At +2 two O are bonded, as a peroxide. The first starts lay within about 3.5 Å of the chosen O, and were followed wherever they relaxed to. At +1 one hole is trapped, within 4.2 Å of the chosen O, and may lie on other atoms. A single hole counts as trapped if two atoms have at least 0.45 of its spin in r²SCAN, by Hirshfeld's moments. r²SCAN tends to spread a hole, and to distort the film too little about it. It may find none where a hybrid would, and the hybrids' single points may bind one too weakly. That, or a missed form, would make the correlation energy U too low. So a hole was also relaxed in HSE06 directly, with the metals pushed back from one O near the defect, and the spin set there. It began from r²SCAN's lowest minimum, or from the form with no hole, and r²SCAN's starts may include its result. In \"HSE06, relaxed\", levels and comparisons between sites take the lower of the two forms, unless that hole went over 4.2 Å away. Where it's over 0.1 eV the lower, those comparisons leave out the other methods' values that involve this charge, as a film's means always do. They leave out those values in every method where HSE06's hole didn't stay at the defect, and r²SCAN's lies over 0.2 eV above one that spread or went elsewhere. A formation energy has the Fermi level at the same method's conduction edge and has Kumagai and Oba's correction for a charge's images. A level (q/q′) is the Fermi level at which those charges' lowest forms tie. Unless they say otherwise, levels are counted from the same method's conduction edge in the perfect cell, with its atoms at rest, so a positive one is in the band. The valence edge is that cell's highest filled level, and a level under it means that the holes would rather be in the band. Two charges' forms may lie at different places, and what is calculated from both then includes the energy of that move. A site that has no such form, as one that traps nothing, has no value. At 30 sites of ten such defects in three compositions, r²SCAN's search was repeated with up to twice the starts and other random shakes. Of their 55 forms, 51 kept their energy within 0.05 eV. The other four differed by 0.3 to 0.5 eV (20 to 35% of r²SCAN's mean gap), two each way, so a search can miss a lower form. In cells four times as large, relaxed again in r²SCAN at the lower cutoff and with no new search, 55 formation energies moved by 0.13 eV, and 39 levels by 0.12 (root mean squares; both about 9% of that gap). Those of charged added O, of two holes and of two trapped electrons moved by up to 0.5. One lone hole spread further there. At the same structures, 16 r²SCAN levels differed in VASP by 0.04 eV, and 47 formation energies by 0.08 (root mean squares; 3 and 6% of that gap). From each method's conduction edge, 27 two-electron levels of added O, and of N, F or Cl in an O's place, lay on average 0.60 eV higher in r²SCAN than in the RPA with G₀W₀'s edge, and 0.42 higher in HSE06 (20 and 14% of G₀W₀'s gap). DD-PBE0's and HISS's differed from the RPA's by 2 and 4% of it (root mean squares). No energy or level of this defect in an amorphous film was compared with a measurement, so those and their trends with composition are unchecked. We found no sound measured energy of a peroxide of In, Ga or Zn. In crystals, the enthalpies of making Li₂O₂, SrO₂ and BaO₂ from their metals' oxides and O₂ were compared with measured ones, at 298 K and with r²SCAN's harmonic modes. HSE06's were too high by 0.29 eV for each added O (a root mean square; 49% of their size), which misses our bar of 0.2 eV, DD-PBE0's by 49%, HISS's by 41% and r²SCAN's by 27%. HSE06's changes between metals were off by 17% of the measured changes, within our bar of 50%. In crystalline β-Ga₂O₃ a spin resonance is put down to a hole that traps itself on one O, though that is disputed. r²SCAN's search found none there, which is a miss. HSE06's direct relaxation was added after that, and so doesn't count, but traps one, with its level 0.14 eV (3% of the gap) over the valence edge. HSE06's gap of amorphous InGaZnO₄ is 21% under measured ones, and DD-PBE0's and HISS's are 8 to 9% over."], "members": [{"member": "cell 1, site 99", "note": "Its defect led to a lower form of the cell.", "r²SCAN": 1.53, "HSE06": 1.89, "DD-PBE0": 2.31, "HISS": 2.42, "HSE06, relaxed": 1.9}, {"member": "cell 2, site 163", "r²SCAN": 1.66, "HSE06": 1.99, "DD-PBE0": 2.37, "HISS": 2.24, "HSE06, relaxed": 2.01}, {"member": "cell 3, site 119", "r²SCAN": 1.5, "HSE06": 2.15, "DD-PBE0": 2.61, "HISS": 2.81, "HSE06, relaxed": 2.07}, {"member": "cell 5, site 136", "r²SCAN": 1.91, "HSE06": 2.22, "DD-PBE0": 2.63, "HISS": 2.69, "HSE06, relaxed": 2.23}, {"member": "cell 6, site 164", "r²SCAN": 1.47, "HSE06": 1.96, "DD-PBE0": 2.4, "HISS": 2.6, "HSE06, relaxed": 1.97}, {"member": "cell 7, site 84", "r²SCAN": 1.62, "HSE06": 2.03, "DD-PBE0": 2.45, "HISS": 2.52, "HSE06, relaxed": 2.04}, {"member": "cell 8, site 135", "r²SCAN": 1.51, "HSE06": 2.04, "DD-PBE0": 2.49, "HISS": 2.66, "HSE06, relaxed": 2.0}], "agreement": {"margin": 0.05, "all methods": {"on_each_member's_sign": {"agree": 7, "disagree": 0}, "on_each_pair's_order": {"agree": 5, "disagree": 9, "too_close_to_tell": 7}}, "HSE06 against r²SCAN": {"on_each_member's_sign": {"agree": 7, "disagree": 0}, "on_each_pair's_order": {"agree": 9, "disagree": 3, "too_close_to_tell": 9}, "mean_difference": 0.44, "mean_absolute_difference_as_percent_of_the_mean_size": 27.5, "mean_absolute_difference_in_changes_between_members_as_percent_of_their_mean_size": 88.6}, "DD-PBE0 against r²SCAN": {"on_each_member's_sign": {"agree": 7, "disagree": 0}, "on_each_pair's_order": {"agree": 7, "disagree": 4, "too_close_to_tell": 10}, "mean_difference": 0.866, "mean_absolute_difference_as_percent_of_the_mean_size": 54.1, "mean_absolute_difference_in_changes_between_members_as_percent_of_their_mean_size": 106.9}, "HISS against r²SCAN": {"on_each_member's_sign": {"agree": 7, "disagree": 0}, "on_each_pair's_order": {"agree": 5, "disagree": 9, "too_close_to_tell": 7}, "mean_difference": 0.963, "mean_absolute_difference_as_percent_of_the_mean_size": 60.2, "mean_absolute_difference_in_changes_between_members_as_percent_of_their_mean_size": 181.1}, "HSE06, relaxed against r²SCAN": {"on_each_member's_sign": {"agree": 7, "disagree": 0}, "on_each_pair's_order": {"agree": 9, "disagree": 2, "too_close_to_tell": 10}, "mean_difference": 0.431, "mean_absolute_difference_as_percent_of_the_mean_size": 27.0, "mean_absolute_difference_in_changes_between_members_as_percent_of_their_mean_size": 66.9}}}]}